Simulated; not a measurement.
{"property": "capture of carriers at a defect's level", "host": "monoclinic ZrO₂", "formula": "ZrO2", "space_group": "P2_1/c", "defect": "a vacancy of Zr", "symbol": "v_Zr", "level": "(-2/-3)", "method": "Every value is calculated by DFT, and not measured, in our plane-wave PAW DFT code. Each is under its method's name: the screened hybrid HSE06; DD-r²SCAN, which is r²SCAN with a share of 1/ε∞ = 0.206 of unscreened exact exchange; the middle-range hybrid HISS; or plain r²SCAN, whose gap is too narrow. The cell has 144 sites, on r²SCAN's lattice, with one mean-value k-point and smooth cutoffs centred on 510 eV (HSE06 and HISS) and 540 eV (DD-r²SCAN and r²SCAN). Each charge's start came from a search of many sites, shapes and spins in r²SCAN and HSE06, on an earlier build. HSE06 relaxed those starts. To find two states that a downhill path joins, one charge's structure is then given the other charge and relaxed. Each method relaxed both states at those spins, and followed each along the line through the minima, with closed shells kept unpolarised. Lower electronic states were searched for at both minima's structures, and not at the other points. The points take a looser SCF tolerance than the default, which moved a test's energy by under 0.2 meV. Where the carrier leaves its orbital on the defect, the difference of the two curves is extended as a straight line. Levels have Kumagai and Oba's correction (Phys. Rev. B 89, 195205), and count from that method's own band edges. The ions beyond the cell are added, as a second vibration that a point charge displaces, to the relaxation energies, Huang–Rhys factors, light, barriers and cross-sections. Cross-sections follow Alkauskas, Yan and Van de Walle (Phys. Rev. B 90, 075202), on each method's anharmonic curves. All take HSE06's electron–phonon coupling with the bands within 26 meV of the edge, uncorrected for the cell's charge, and a point charge's Sommerfeld factor at HSE06's harmonic mean mass. That analysis is by our own code. There is no spin–orbit coupling, dispersion term, vibrational entropy or narrowing of the gap by vibrations.", "lab_check": {"result": "This kind missed most of the marks that were set before it was compared with measurements. Only its levels passed. The figures are HSE06's, mostly for Si, Ge and GaN, and no gate oxide or silicon nitride was checked.", "levels": "Passed in HSE06 and DD-r²SCAN, and missed in the other two. 55 of 57 were found, and missed by 0.13 eV on average (10% of the gap), and by up to 0.67. DD-r²SCAN's missed by 0.13, HISS's by 0.18 and r²SCAN's by 0.28. Differences within a host missed by 0.14 eV, which is 90% of their mean size, though those over 0.2 eV had the right sign in 93% of pairs. The only three in oxides (Ga₂O₃ and ZnO) were all about 0.4 eV too shallow (34 to 71% of their depth). HSE06's gaps of GaN and AlN are 8% too narrow, and the other hybrids' 5 to 16% too wide. Oxides' gaps may be further off.", "relaxation_energies": "Missed. 20 were too large by 0.17 eV on average (53% of the measured mean), as an offset and not a factor, and the other hybrids' were larger still. In GaN about 0.07 eV of that comes from how the measured ones are defined. Changes within a host were good to 28%, and those over 0.1 eV had the right sign in 96% of pairs. Ten phonon energies were 37% too low, largely as they leave out the ions beyond the cell.", "light": "Missed. All 16 energies were too low, by 0.45 eV on average (17%; DD-r²SCAN's missed by 12% and HISS's by 11%) and by up to 1.3 in ZnO, though changes over 0.2 eV within a host all had the right sign. Ten widths in GaN were within 11% on average, but their order was unreliable.", "cross_sections": "Missed badly. 30 of 44 got a value. The 16 that release under three times their relaxation energy were off by a median factor of 10, and by up to 10⁵. The other 14 were off by a median factor of about 6,000, and by up to 10¹⁰ or more, nearly all too low, as were all 7 at attractive centres.", "barriers": "Missed. The cross-sections' own had a value for only 11, which missed by 0.02 eV on average, or as much as their size. Of the 16 classical barriers on the curves, 8 were under 0.1 eV, and the rest were 0.12 to 2.3 eV. So a high barrier or a small cross-section here doesn't show that the real capture is slow."}, "known_error": "A random sample, of 69 levels of 25 defects, was repeated in HSE06 in a cell about twice as large, at one k-point. In gaps over 2 eV the levels moved by 0.3% of the gap on average, the relaxation energies by 1.5% of their mean and the barriers by 5% of theirs. In narrower gaps those were 1.3%, 7% and 27%, the last mostly in a few cases. Cross-sections typically moved under twofold, but at worst by over 10⁵ (in Ge). By the later, fuller set of those repeats, about one in nine distances between the minima, and one in seven Huang–Rhys factors, moved by 10% or more. Searching 26 crossings in all coordinates changed their barriers by about 20% of their mean, and lowered 5 by over 0.1 eV. In a small cell, VASP's HSE06 repeated 172 sums of the two relaxation energies to 0.3% of their mean in the wider gaps, and to 0.5% in the narrower. In one more it ended in another electronic state, and was 55% higher. A barrier that rests on an extended curve is rough. Searching 61 defects again, with three times the random moves, found a lower state at 7 of their 183 stable charges (4%).", "definitions": "Q is the mass-weighted distance along the straight line from the higher charge's minimum (x = 0) to the lower's (x = 1). A charge's relaxation energy is its energy at the other's structure above its own minimum. Its phonon energy is from the cell's curvature along Q about that minimum, and its Huang–Rhys factor counts the phonons in its relaxation. A barrier on the curves is the least classical energy at which the two states meet, with the carrier at its band's edge. Tunnelling or a crossing off the line can make a real activation energy far lower, and a repulsive centre's field adds to it. Marcus's is (released − λ)²/4λ, for the mean relaxation energy λ, where the two are within twofold. A capture is inverted if it releases more than the final charge's relaxation energy. Light's energies are vertical ones, between the level and that band's edge. They're given where they lie in the gap and both charges keep the carrier on the defect, and don't show that it glows. A width is at half height, for a Gaussian. It takes one vibration along the line for all those in the cell, and so is narrower than they would give wherever soft and stiff ones both take part. A cross-section is for direct capture by many phonons alone, into one final structure, and is the coefficient over √(3kT/m), with the density-of-states mass. It leaves out capture through excited or hydrogen-like states, other vibrations, Auger capture and light, so a real one can be far larger. The carrier is taken to be in its band, though many oxides trap holes by themselves. A host's atom between the sites, with an empty site beside it, has sometimes just swung aside by about 1 Å, with its bonds whole. A small v is a vacancy.", "notes_with_values_in_HSE06_unless_they_name_another_method": ["In this host HSE06 traps a hole with no defect, about 0.18 eV from its band's edge. So a defect binds one only by as much as its level is deeper than that.", "Some of these results are doubtful; see the notes after them."], "band_gap_eV": {"HSE06": 5.29, "DD-r²SCAN": 6.01, "HISS": 6.14, "r²SCAN": 4.15}, "level_above_valence_band_eV": {"HSE06": 2.43, "DD-r²SCAN": 2.53, "HISS": 2.9, "r²SCAN": 1.47}, "distance_between_the_minima_u½Å": {"HSE06": 6.92, "DD-r²SCAN": 6.92, "HISS": 6.89, "r²SCAN": 6.98}, "longest_move_of_an_atom_Å": {"HSE06": 1.22, "DD-r²SCAN": 1.2, "HISS": 1.23, "r²SCAN": 1.16}, "part_of_each_relaxation_energy_from_ions_beyond_the_cell_eV": 0.27, "states": [{"charge": -2, "net_spin_μB": 0, "structure_in_HSE06": "One O lies between the sites, with 1 O at 1.43 Å and 2 Zr at 2.26 to 2.37 Å. A 7-fold site of Zr is empty, 2.19 Å from the O. A 3-fold site of O is empty, 1.42 Å from the O. The two empty sites are 2.05 Å apart.", "relaxation_energy_eV": {"HSE06": 3.12, "DD-r²SCAN": 3.2, "HISS": 3.96, "r²SCAN": 1.88}, "phonon_energy_meV": {"HSE06": 75, "DD-r²SCAN": 76, "HISS": 80, "r²SCAN": 72}, "Huang_Rhys_factor": {"HSE06": 41.0, "DD-r²SCAN": 42.0, "HISS": 49.0, "r²SCAN": 25.0}}, {"charge": -3, "net_spin_μB": 1, "structure_in_HSE06": "A 7-fold site of Zr is empty.", "relaxation_is_a_rough_one_from_an_extended_curve_in": "HSE06, DD-r²SCAN, HISS and r²SCAN", "relaxation_energy_eV": {"HSE06": 4.25, "DD-r²SCAN": 4.31, "HISS": 4.86, "r²SCAN": 3.76}, "phonon_energy_meV": {"HSE06": 36, "DD-r²SCAN": 36, "HISS": 38, "r²SCAN": 33}, "Huang_Rhys_factor": {"HSE06": 110.0, "DD-r²SCAN": 120.0, "HISS": 120.0, "r²SCAN": 110.0}}], "electron_capture": {"reaction": "v_Zr(-2) + e⁻ → v_Zr(-3)", "centre": "repulsive", "energy_released_eV": {"HSE06": 2.86, "DD-r²SCAN": 3.48, "HISS": 3.24, "r²SCAN": 2.68}, "barrier_rests_on_an_extended_curve_in": "HSE06, DD-r²SCAN and HISS", "barrier_on_the_curves_eV": {"HSE06": "0.1 to 0.3, by where the extension begins", "DD-r²SCAN": 0.11, "HISS": "0.2 to 0.3, by where the extension begins", "r²SCAN": 0.19}, "Marcus's_barrier_eV": {"HSE06": 0.05, "DD-r²SCAN": 0.01, "HISS": 0.08, "r²SCAN": 0.0}, "no_cross_section": "No usable electron–phonon coupling was obtained."}, "hole_capture": {"reaction": "v_Zr(-3) + h⁺ → v_Zr(-2)", "centre": "attractive", "energy_released_eV": {"HSE06": 2.43, "DD-r²SCAN": 2.53, "HISS": 2.9, "r²SCAN": 1.47}, "barrier_rests_on_an_extended_curve_in": "r²SCAN", "barrier_on_the_curves_eV": {"HSE06": 0.44, "DD-r²SCAN": 0.41, "HISS": 0.59, "r²SCAN": 0.39}, "Marcus's_barrier_eV": {"HSE06": 0.11, "DD-r²SCAN": 0.1, "HISS": 0.13, "r²SCAN": 0.16}, "no_cross_section": "No usable electron–phonon coupling was obtained."}, "agreement_between_methods": {"the_level_lies": {"in the gap's lower half": "HSE06, DD-r²SCAN, HISS and r²SCAN"}, "the_lower_barrier_on_the_curves_is": {"the electron's": "DD-r²SCAN and r²SCAN"}, "the_electron's_capture_is": {"not inverted": "HSE06, DD-r²SCAN, HISS and r²SCAN"}, "the_hole's_capture_is": {"not inverted": "HSE06, DD-r²SCAN, HISS and r²SCAN"}, "range_of_λ_among_the_hybrids_as_percent_of_its_mean": 18}, "atoms_in_HSE06": {"orbital_that_takes_the_carrier": "By Löwdin's projections at x = 0.5 and one k-point, which can make like atoms differ, it has 50% on O1 (mostly p) and 28% on O2 (mostly p), and 2% on the half of the atoms that is furthest from the defect.", "bonds_and_near_distances_that_change_most_Å_from_-2_to_-3": ["O1–O2 1.426 → 2.973", "O1–Zr2 3.497 → 2.229", "Zr3–O1 2.371 → 3.527", "O6–O1 3.327 → 2.702", "O1–O7 2.867 → 3.360", "O1–O5 4.474 → 4.000", "O13–Zr4 2.142 → 2.352", "Zr4–O2 2.123 → 1.936", "Zr3–O2 2.086 → 1.936"], "shortest_distances_between_a_vacancy's_neighbours_Å": ["O–O 1.43 → 2.97 (2.80 in the perfect crystal)", "O–O 2.65 → 2.83 (2.58 in the perfect crystal)", "O–O 2.82 → 2.78 (2.55 in the perfect crystal)", "O–O 2.84 → 2.85 (2.59 in the perfect crystal)", "O–O 2.92 → 2.91 (2.67 in the perfect crystal)", "O–O 2.98 → 3.01 (2.67 in the perfect crystal)"], "columns": "atom | place at x = 0, in Å from the defect's middle | move to x = 1, in Å | moments at x = 0 and 1, in μB | Bader charges likewise", "nearest_atoms": ["O1 | -0.28 -0.71 -0.68 | -0.05 0.04 1.22 | 0.00 0.84 | -0.69 -0.77", "O2 | -0.24 0.24 -1.75 | 0.24 0.21 -0.45 | 0.00 0.00 | -0.72 -1.26", "Zr1 | -2.17 -1.52 0.26 | -0.10 -0.03 0.13 | 0.00 0.01 | 2.71 2.70", "O3 | -1.16 2.29 -0.36 | 0.00 -0.10 0.06 | 0.00 0.01 | -1.24 -1.25", "Zr2 | 0.42 -1.08 2.72 | -0.07 0.03 -0.10 | 0.00 0.01 | 2.68 2.71", "O4 | -1.33 -2.02 2.13 | -0.09 -0.14 0.16 | 0.00 0.02 | -1.37 -1.35", "Zr3 | 1.16 -1.09 -2.52 | 0.03 0.07 -0.10 | 0.00 0.00 | 2.72 2.70", "O5 | 1.51 2.74 1.54 | 0.00 0.00 0.01 | 0.00 0.00 | -1.31 -1.32", "O6 | 1.88 -0.07 1.76 | 0.10 0.00 0.03 | 0.00 0.00 | -1.34 -1.33", "O7 | 2.49 -0.15 -1.16 | 0.03 0.01 -0.01 | 0.00 0.00 | -1.34 -1.34", "O8 | 2.01 2.80 -1.33 | -0.01 0.03 0.02 | 0.00 0.00 | -1.32 -1.32", "O9 | -1.05 -3.14 -0.28 | 0.04 0.13 -0.02 | 0.00 0.06 | -1.33 -1.32", "O10 | -2.92 0.01 -1.01 | 0.05 -0.05 0.01 | 0.00 0.00 | -1.38 -1.40", "O11 | -0.85 0.44 3.29 | -0.03 0.00 0.00 | 0.00 0.01 | -1.35 -1.35", "Zr4 | -1.79 1.65 -2.13 | 0.19 -0.11 0.00 | 0.00 0.00 | 2.70 2.69", "O12 | 0.35 -0.30 -4.41 | 0.12 -0.18 -0.25 | 0.00 0.00 | -1.35 -1.34", "Zr5 | -2.56 -3.60 2.97 | -0.03 -0.07 0.06 | 0.00 0.00 | 2.73 2.71", "O13 | -3.46 2.68 -1.28 | 0.01 0.01 0.04 | 0.00 0.00 | -1.39 -1.40"]}, "curves_in_HSE06": {"columns": "x | Q in u½Å | the cell's energy in eV above its own minimum, of v_Zr(-2) | of v_Zr(-3). Brackets mark a point that the curve leaves out, as one charge's electrons are changing their state there or before it, and a dash one that wasn't obtained.", "points": ["-0.24 | -1.64 | 2.633 | –", "-0.18 | -1.27 | 1.435 | –", "-0.13 | -0.89 | 0.629 | –", "-0.08 | -0.57 | 0.231 | (3.524)", "0.00 | 0.00 | 0.000 | (3.247)", "0.10 | 0.69 | 0.234 | (2.913)", "0.20 | 1.38 | 0.753 | 2.236", "0.30 | 2.08 | 1.361 | 1.677", "0.40 | 2.77 | 1.940 | 1.300", "0.50 | 3.46 | 2.419 | 1.018", "0.60 | 4.15 | 2.713 | 0.747", "0.70 | 4.84 | 2.842 | 0.467", "0.80 | 5.54 | 2.875 | 0.227", "0.90 | 6.23 | 2.863 | 0.062", "1.00 | 6.92 | 2.850 | 0.000", "1.15 | 7.98 | (2.981) | 0.201", "1.26 | 8.70 | (3.304) | 0.644", "1.36 | 9.42 | (3.968) | 1.437", "1.46 | 10.11 | (5.116) | 2.705"]}, "repeats": {"HSE06_in_72_sites_at_one_k_point": {"note": "A relaxation energy is a rough one, from an extended curve.", "level_above_valence_band_eV": 2.44, "distance_u½Å": 6.94, "relaxation_energies_eV": [3.21, 4.05], "barriers_eV": {"electron": 0.24}}, "HSE06_in_288_sites_at_one_k_point": {"note": "A relaxation energy is a rough one, from an extended curve.", "level_above_valence_band_eV": 2.41, "distance_u½Å": 7.1, "relaxation_energies_eV": [3.16, 3.91], "barriers_eV": {"electron": 0.21, "hole": 0.53}}}, "host_crystal": {"primitive_cell_Å": ["5.1534 0.0000 -0.0098", "0.0000 5.2249 0.0000", "-0.8617 0.0000 5.2606"], "supercell_matrix": [[-1, -2, -1], [1, -2, 1], [-2, 1, 1]], "nearest_image_Å": 12.5, "means_over_directions_in_r²SCAN": {"optical_permittivity": 4.86, "static_permittivity": 20.1, "mean_longitudinal_optical_phonon_meV": 87}, "masses_of_one_band_and_valley_in_HSE06": {"electron": {"density_of_states": 3.1, "harmonic_mean": 1.4}, "hole": {"density_of_states": 3.3, "harmonic_mean": 2.6}}}, "notes_on_the_results": {"notes_with_values_in_HSE06_unless_they_name_another_method": ["v_Zr(-2) is never the lowest charge (a negative U), by at least 0.04 eV: -1 and -4 are equal at 2.06 eV from the valence band's edge.", "At the other charge's structure v_Zr(-2) has a lower electronic state than the one whose values are given: by 1.10 eV in HSE06 (net spin 2 μB), 1.38 eV in DD-r²SCAN (net spin 2 μB), 1.75 eV in HISS (net spin 2 μB) and 0.61 eV in r²SCAN (net spin 2 μB).", "This v_Zr(-3) lies 0.12 eV above the lowest that was found at that charge, and so is metastable. The level between the two charges' lowest states is at 2.30 eV from the valence band's edge.", "v_Zr(-3) is never the lowest charge (a negative U), by at least 0.29 eV: -1 and -4 are equal at 2.06 eV from the valence band's edge.", "In HSE06 and HISS the carrier changes its orbital on the defect between the minima. The curves keep to one orbital, so barriers beyond that change are less sure.", "In HSE06, DD-r²SCAN and HISS an atom moves by over 0.6 Å, so one straight vibration describes the change only roughly.", "In r²SCAN the relaxation energy of v_Zr(-2) is from a calculated point that the curves leave out, where the carrier has partly spread. The extended curve passes above it, at 2.23 eV, since the spreading lowers that point and the extension can overshoot, so the hole's barrier is rough.", "In r²SCAN a curve has a hump between the minima, so the straight line is a poor path, and its barriers, phonon energies and cross-sections may be far off."]}, "run_times": ["HSE06 relaxation and search for lower electronic states in our DFT code, 4 runs (143 atoms): 24 to 57 s each on one H200.", "HSE06 in our DFT code: both charges' relaxations, the points of both curves, and the searches for lower electronic states, 3 runs (71 to 287 atoms): 131 to 904 s each on one H200.", "HSE06 relaxation of the perfect supercell, and band edges in the primitive cell, in our DFT code, 3 runs (72 to 288 atoms): 16 to 21 s each on one H200.", "HSE06 electron–phonon couplings with the band edges in our DFT code (143 atoms): 54 s on one H200.", "DD-r²SCAN in our DFT code: both charges' relaxations, the points of both curves, and the searches for lower electronic states (143 atoms): 372 s on one H200.", "DD-r²SCAN relaxation of the perfect supercell, and band edges in the primitive cell, in our DFT code (144 atoms): 24 s on one H200.", "HISS in our DFT code: both charges' relaxations, the points of both curves, and the searches for lower electronic states (143 atoms): 369 s on one H200.", "HISS relaxation of the perfect supercell, and band edges in the primitive cell, in our DFT code (144 atoms): 33 s on one H200.", "r²SCAN in our DFT code: both charges' relaxations, the points of both curves, and the searches for lower electronic states (143 atoms): 600 s on 32 vCPUs (AMD EPYC).", "r²SCAN relaxation of the perfect supercell, and band edges in the primitive cell, in our DFT code (144 atoms): 12 s on 32 vCPUs (AMD EPYC).", "two points in the RPA on HSE06's orbitals in our DFT code, in the small cell, 2 runs (71 atoms): 112 to 196 s each on one H200."]}